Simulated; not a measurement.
{"formula": "Zr2Zn3Al", "space_group": "P6_3/mmc", "property": "altermagnetism and spin splitting", "method": {"name": "r²SCAN", "program": "dft", "known_error": "Its classing of a given order agreed with a second analysis for all 137 antiferromagnets in our tests, so it is as sure as the calculated order and structure."}, "notes": ["In the calculated order, spins are parallel out to 3.07 Å, and opposed in 1/3 of the Zr–Zr pairs at 3.24 Å. The real crystal's pattern can be another.", "The remaining notes are on the crystal's structure and ground state.", "r²SCAN can give a metal moments that are too large, or that the real one lacks, and can choose the wrong order."], "caution": "The crystal's structure or ground state is in some doubt; see the notes after the results.", "structure": {"cell": {"a": 5.256, "c": 8.416}, "sites": [["Zr", "4f", "1/3", "2/3", 0.0676], ["Zn", "6h", 0.8264, 0.6528, 0.25], ["Al", "2a", 0, 0, 0]], "relaxed_in": "r²SCAN", "starting_structure": "a calculated one from the Alexandria database"}, "values": {"is_altermagnet": false, "largest_spin_moment_within_a_sphere_μB": 0.55, "best_other_order_less_best_altermagnet_meV_per_magnetic_atom": -63}, "ground_state": {"method": "r²SCAN", "program": "dft", "energy_above_hull_meV_per_atom": 2, "magnetic_order": "antiferromagnetic", "kind_of_order_is_decided_in_this_method": false}, "notes_on_the_results": {"notes": ["It isn't an altermagnet, since a translation takes one spin's atoms to the other's, which makes the two spins' bands the same at every k-point. Of the orders that were searched, the best altermagnet lies 63 meV per Zr higher. That compares the best order of each sort on the structure and k-points of the search's rougher runs, and so leaves out what each gains by relaxing.", "The remaining notes are on the crystal's structure and ground state.", "The magnetic order is undecided, since the lowest states are too close to rank with confidence.", "In its magnetic order, a distortion strains the crystal by up to 0.5% and shifts atoms by up to 0.02 Å, which is averaged out in the structure that is given."]}}